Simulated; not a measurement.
{"subject": "Diffusion of one Co adatom on Co(0001) with a quarter monolayer of I", "series": ["Adatoms on Co(0001) with a quarter monolayer of I, in which the adatom changes", "Co adatoms on Co(0001), with a quarter monolayer of an adsorbate, in which the adsorbate changes"], "substrate": "The cell has Co₆₄I₄ and one adatom, in 10.06 × 10.06 Å at 60°, and is 24.0 Å high. It was cut from the hcp crystal (a = 2.516 Å in RPBE, and r²SCAN+rVV10's c/a of 1.626), with close-packed rows along x, and its lowest 32 atoms are held. The added element's arrangement is a chosen model, p(2×2) and begun in the hcp hollows, and wasn't compared with others, such as mixed, clustered or misfitted ones. In RPBE the slab's moments of over 0.3 μB are all parallel. The clean slab was relaxed in each semilocal method, also from one random shake, which found nothing lower by over 0.02 eV. No other reconstruction was tried, whatever the real face does.", "method": {"RPBE": "Plane-wave PAW in the DFT code, with a cutoff of 420 eV (the middle of a smooth one), 3 × 3 k-points centred on Γ, Gaussian smearing of 0.15 eV extrapolated to zero, and a dipole correction. Spin is collinear, with a free moment. Each site and saddle is converged to 0.03 eV/Å on DFT's own forces, and each saddle's DFT curvature along its path is negative or nearly zero, unless a doubt says otherwise. Forces had an SCF tolerance of 1e-6 eV an atom, which is looser than the default. Each energy had the default, and the program's search for lower electronic states. In a magnetic slab that search keeps the order of the slab's moments.", "r²SCAN+rVV10": "Converged in the same way at its own lattice constant (-2.1%), with a cutoff of 510 eV. Its points began at RPBE's, and it had no search of its own for other sites or paths.", "search": "The learned potential PET-OMat-S v1.0.0, corrected to this case's 29 RPBE points, proposed the structures. From 9 unlike places it found 3 sites and traced 8 paths between sites. Exchange with the surface's atoms isn't covered. Every energy here is DFT's, but which sites a saddle joins, and the stability of each point in other directions, rest on that corrected potential.", "left_out": "The energies have no zero-point or thermal part, and no spin–orbit coupling. The cell is neutral, and the surface has no defects but those named."}, "known_errors": ["No measurement on a strained, capped, alloyed or partly covered metal was compared. Against 87 measured barriers on flat faces, mostly of metals, r²SCAN+rVV10's median error is 26% (0.08 eV), more often too high than too low, which misses our mark of 20%. Between cases that share an adatom or a substrate and differ by over 0.1 eV, it has the right order in 169 of 186 pairs, with a mean error of 47% of the mean difference. The measurements have errors too, and those of different laboratories sometimes differ severalfold. On the 67 that all three have, the median errors are 25% in r²SCAN+rVV10, 26% in PBEsol and 19% in RPBE.", "Against 26 measured adsorption energies of metal atoms, nearly all on metals, r²SCAN+rVV10's median error is 26% (0.53 eV; always guessing the measured median gives 15%), and it binds too strongly in 21. That misses our mark of 10%.", "A harder search from other starts, begun on another potential, was made for 24 random cases of this sort. It changed none of 31 barriers by over 0.03 eV, and 2 more had a value in only one of the searches. Rearranged structures are only met by chance, and it met one over 0.1 eV below the usual search's lowest in 1 of those cases. In one its lowest site was 1.6 eV (20%) higher.", "In 15 random cases on flat metals, two more layers with a finer k-mesh and more vacuum changed barriers by a mean of 0.01 eV (2% of their mean size) and at most 0.03 eV, and adsorption energies by a mean of 0.04 eV (1% or less of their mean size) and at most 0.14 eV. In 1 case the larger cell gave no barrier. In one more the two cells' lowest sites were unlike structures, 2.8 eV apart.", "In 11 random cases on flat metals, a wider cell changed barriers by a mean of 0.01 eV (3% of their mean size) and at most 0.07 eV, and adsorption energies by a mean of 0.04 eV (1% of their mean size) and at most 0.11 eV. In one more the two cells' lowest sites were unlike structures, 1.1 eV apart."], "meanings": "An adsorption energy is from the clean slab and the free atom, and is negative where the atom binds. A barrier for hopping is the highest saddle on the lowest route that was found from the adatom's lowest site to a copy of it, less that site's energy. A structure counts as rearranged, and not as a site, if an atom of the slab has left its place, or if the adatom lies over 2 Å below where it would touch the slab from above (by covalent radii). The capping I isn't counted in that height, so a site may lie between the caps or under them. At a site the I may have moved to the next hollow, but not off the slab.", "energies_eV": {"barrier for hopping, in the easiest direction": {"RPBE": 0.33, "r²SCAN+rVV10": 0.24}, "adsorption energy": {"RPBE": -3.304, "r²SCAN+rVV10": -3.954}}, "rates_per_second": {"about": "At 25, 100, 250 and 400 °C, for crossing one copy of that saddle from the site that its barrier counts from, by transition-state theory with no tunnelling or recrossing. The prefactors haven't been checked against measurements, and an error of 0.1 eV in a barrier changes a rate 49-fold at 25 °C and 5.6-fold at 400 °C.", "hopping, in the easiest direction": {"prefactor": "6.2e12, 7.8e12, 1.1e13, 1.4e13 (assumed to be kT/h, so these rates may be tenfold off or more)", "RPBE": "1.6e7, 2.7e8, 7.2e9, 4.7e10", "r²SCAN+rVV10": "5.5e8, 4.5e9, 5.3e10, 2.2e11"}}, "routes_in_RPBE": {"barrier for hopping, in the easiest direction": "Routes of this height span the whole plane. On the corrected potential one of them has 5 moves, of 0.1, 2.2, 0.1, 1.6 and 1.6 Å, and advances by (2.5, -4.4) Å. A move of under 0.3 Å is the surface's own rearrangement, such as a dimer's flip."}, "sites_and_saddles_in_RPBE": {"lowest site": {"place": "an hcp hollow (above an atom of the second layer)", "nearest_neighbours_A": "1 Co at 2.30, 1 Co at 2.39, 1 Co at 2.40, 2 I at 2.62", "height_over_the_clean_slab's_outermost_atom_A": -0.45, "most_displaced_atom_of_the_slab": "I, by 0.24 Å", "adatom's_Bader_charge_e": 0.28, "adatom's_Hirshfeld_moment_muB_along_the_top_layer's": 1.93, "change_in_the_work_function_eV": -0.16, "atoms_around_the_adatom_A": "Co 0.00 0.00 0.00; Co 1.18 -0.68 -1.85; Co -0.13 1.56 -1.81; Co -1.42 -0.66 -1.81; I 1.21 2.23 0.68; I -1.33 -2.16 0.68; Co 2.40 1.51 -1.78; Co -0.11 -2.83 -1.78; Co -2.62 1.52 -1.78; Co -0.12 0.07 -3.78; Co 2.40 -2.84 -1.80; Co 3.66 -0.66 -1.80"}, "saddle of the hop": {"energy_over_the_lowest_site_eV": 0.33, "place": "the site atop an atom", "nearest_neighbours_A": "1 Co at 2.21, 3 I at 2.64", "height_over_the_clean_slab's_outermost_atom_A": -0.27, "most_displaced_atom_of_the_slab": "I, by 0.41 Å", "adatom's_Bader_charge_e": 0.42, "adatom's_Hirshfeld_moment_muB_along_the_top_layer's": 1.84, "change_in_the_work_function_eV": -0.12, "adatom's_rough_share_of_the_motion_along_the_path": 0.39, "atoms_around_the_adatom_A": "Co 0.00 0.00 0.00; Co 0.01 -0.07 -2.21; I -2.22 -1.34 0.49; I 2.23 -1.34 0.49; I 0.00 2.60 0.48; Co -1.25 2.10 -1.94; Co 1.26 2.10 -1.94; Co -2.50 -0.06 -1.94; Co 2.51 -0.06 -1.94; Co -1.25 -2.24 -1.95; Co 1.26 -2.24 -1.95"}}, "clean_surface": {"work_function_eV": {"RPBE": 4.38, "r²SCAN+rVV10": 4.54}, "largest_Hirshfeld_moment_of_an_atom_muB": {"RPBE": 1.83, "r²SCAN+rVV10": 1.89}}, "free_atom": {"moment_muB": {"RPBE": 3.0, "r²SCAN+rVV10": 3.0}}, "run_times": ["r²SCAN+rVV10 relaxation of a bulk metal in the DFT code (2 atoms): 14 s on 8 vCPUs (AMD EPYC).", "r²SCAN+rVV10 relaxation of a clean slab (68 atoms): 447 s on 16 vCPUs (AMD EPYC).", "RPBE relaxation of a bulk metal in the DFT code (2 atoms): 13 s on 8 vCPUs (AMD EPYC).", "RPBE relaxation of a clean slab, 2 runs (68 atoms): 43 to 467 s each on 16 vCPUs (AMD EPYC, Intel Xeon).", "search for sites and paths on the learned potential PET-OMat-S v1.0.0 (69 atoms): 223 s on 8 vCPUs (AMD EPYC).", "RPBE single points that steer the search in the DFT code, 7 runs (69 atoms): 84 to 337 s each on 16 vCPUs (AMD EPYC, Intel Xeon, Intel Xeon 6975P-C).", "search for sites and paths on the learned potential PET-OMat-S v1.0.0, corrected to the DFT points so far, 3 runs (69 atoms): 169 to 267 s each on 8 vCPUs (AMD EPYC, Intel Xeon).", "RPBE points that settle a minimum, and its search for lower states, in the DFT code (69 atoms): 914 s on 16 vCPUs (Intel Xeon).", "RPBE points that settle a saddle, and its search for lower states, in the DFT code, 2 runs (69 atoms): 729 to 820 s each on 16 vCPUs (Intel Xeon).", "RPBE single point of a clean slab, with the search for lower states, in the DFT code (68 atoms): 254 s on 16 vCPUs (Intel Xeon).", "RPBE states of a free atom in the DFT code (1 atoms): 30 s on 8 vCPUs (AMD EPYC).", "r²SCAN+rVV10 single point of a clean slab, with the search for lower states, in the DFT code (68 atoms): 851 s on 16 vCPUs (AMD EPYC 9755).", "r²SCAN+rVV10 states of a free atom in the DFT code (1 atoms): 152 s on 8 vCPUs (AMD EPYC).", "r²SCAN+rVV10 points that settle a minimum, and its search for lower states, in the DFT code (69 atoms): 1,144 s on 16 vCPUs (AMD EPYC).", "r²SCAN+rVV10 points that settle a saddle, and its search for lower states, in the DFT code (69 atoms): 1,078 s on 16 vCPUs (Intel Xeon 6975P-C)."]}